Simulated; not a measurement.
{"formula": "RbLu(SeO4)2", "space_group": "C2/m", "property": "refractive index and optical absorption", "method": {"name": "r²SCAN by independent particles, moved to HSE06's gap, without excitons, local fields, phonons or spin–orbit coupling", "program": "dft", "known_error": "In our tests on 54 crystals with direct gaps over 1.2 eV, it missed the refractive index measured below the gap by 3% on average, while Abbe numbers were about a quarter too high, and absorption near the edge was often only half the measured."}, "notes": ["r²SCAN puts lutetium's filled 4f level too high, so it may form the valence top here or mix into it, where a real crystal's doesn't.", "The onsets share the error of HSE06's gap. In our tests on 19 crystals other than halides to which it gave over 6 eV, HSE06 missed the measured gap, mostly an edge of absorption, by 0.65 eV on average, and was usually too narrow.", "The remaining notes are on the crystal's structure and ground state.", "The gap in r²SCAN is typically 20 to 30% too narrow, by our tests."], "structure": {"cell": {"a": 8.935, "b": 5.684, "c": 8.48, "beta": 94.39}, "sites": [["Rb", "2a", 0, 0, 0], ["Lu", "2c", 0, 0, 0.5], ["Se", "4i", 0.372, 0, 0.711], ["O", "4i", 0.2394, 0, 0.5653], ["O", "4i", 0.3115, 0, 0.8855], ["O", "8j", 0.0227, 0.2649, 0.3125]], "relaxed_in": "r²SCAN", "starting_structure": "a guess, made by putting other elements into another crystal's structure, and relaxing or resizing it with learned potentials"}, "values": {"refractive_index_at_long_wavelengths": 1.62, "electronic_permittivity": 2.61, "refractive_index_at_589_nm": 1.63, "refractive_index_at_589_nm_by_polarisation": {"along b": 1.62, "perpendicular to the bc plane": 1.62, "along c": 1.65}, "birefringence_at_long_wavelengths": 0.027, "birefringence_at_589_nm": 0.028, "abbe_number": 56, "onset_of_direct_absorption_at_1_per_μm_eV": 6.63, "onset_above_band_gap_eV": 0.59, "onset_of_direct_absorption_at_10_per_μm_eV": 6.97, "direct_absorption_at_589_nm_per_μm": 0, "efficiency_of_an_ideal_solar_cell_0.5_μm_thick_by_direct_absorption_percent": 0.0}, "ground_state": {"method": "r²SCAN", "program": "dft", "energy_above_hull_meV_per_atom": 0, "magnetic_order": "none"}, "notes_on_the_results": {"notes": ["Every transition is moved up by 1.34 eV, which makes the least direct gap 6.10 eV, as in HSE06. The band gap in HSE06 is 6.04 eV, and without phonons nothing is absorbed between the two.", "The transition across r²SCAN's least direct gap, at Γ, is weak: its Kane energy 2|p|²/m is 0.04 eV, as a mean over polarisations. The first transition at that point whose mean Kane energy is 1 eV or more lies 0.64 eV higher.", "Direct absorption that is under 1 per μm, but can still matter in a thick piece, begins at the least direct gap of 6.10 eV.", "Some polarisation reaches 1 per μm at 6.56 eV, and at 6.76 eV all of them do, a spread of 0.19 eV. The first polarisation lies at 17° from a and the last at 16° from c, 84° apart.", "Up to 13 eV, the mean ε₂, smoothed by 0.1 eV, has peaks of 2.8 at 9.3 eV, 3.6 at 10.3 eV and 2.9 at 12.2 eV."]}, "run_times": {"this_property": ["HSE06 single point with band energies (12 atoms, 30 k-points, bands at 7 k-points): 23 s on 16 vCPUs (Intel Xeon).", "r²SCAN single point with independent-particle optics (12 atoms, 96 k-points, 48-point k-mesh for the optics, 105 bands, k·p interpolation between the k-points): 86 s on 4 vCPUs (Intel Xeon).", "r²SCAN single point with independent-particle optics (12 atoms, 96 k-points, 1 k-point for the optics, 32 empty bands): 38 s on 4 vCPUs (Intel Xeon).", "Together these used 14 vCPU-minutes."]}}